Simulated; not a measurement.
{"formula": "BaSr2MgSi2O8", "space_group": "P-3m1", "property": "effective masses", "method": {"name": "r²SCAN without spin–orbit coupling or phonons, as the bare bands' conductivity masses, averaged over each edge's carriers at 300 K", "program": "The DFT code and BoltzTraP2 26.3.1"}, "notes": ["A carrier's mass is the harmonic mean over directions.", "The distance to the next band is the least at one k-point, among the states within 0.1 eV of the edge.", "The remaining notes are on the crystal's structure and ground state.", "The gap in r²SCAN is typically 20 to 30% too narrow, by our tests."], "caution": "Some of these results are doubtful; see the notes after them.", "structure": {"cell": {"a": 5.495, "c": 7.02}, "sites": [["Ba", "1a", 0, 0, 0], ["Sr", "2d", "1/3", "2/3", 0.338], ["Mg", "1b", 0, 0, 0.5], ["Si", "2d", "1/3", "2/3", 0.7706], ["O", "2d", "1/3", "2/3", 0.9987], ["O", "6i", 0.175, 0.825, 0.6773]], "relaxed_in": "r²SCAN", "starting_structure": "a calculated one from the Materials Project"}, "values": {"electron_mass_mₑ": 0.43, "electron_masses_by_direction_mₑ": {"in the ab plane": 0.4, "along c": 0.51}, "electron_density_of_states_mass_mₑ": 0.43, "effective_density_of_conduction_states_at_300_K_per_cm3": 7e+18, "conduction_bottom_at": "Γ", "distance_to_the_next_conduction_band_eV": 0.45, "hole_mass_mₑ": 3.8, "hole_masses_by_direction_mₑ": {"in the ab plane": 8.3, "along c": 1.8}, "hole_density_of_states_mass_mₑ": 6.5, "effective_density_of_valence_states_at_300_K_per_cm3": 4.2e+20, "valence_top_at": "K", "distance_to_the_next_valence_band_eV": 0.13}, "ground_state": {"method": "r²SCAN", "program": "dft", "energy_above_hull_meV_per_atom": 0, "magnetic_order": "none"}, "notes_on_the_results": {"on_the_method": {"known_error": "We have no test on bands as narrow as its holes', whose masses depend strongly on the functional, and whose real carriers often hop as small polarons, while in our tests the electrons' masses of 12 semiconductors were 8% off HSE06's."}}, "run_times": {"this_property": ["r²SCAN single point with band energies, 2 runs (14 atoms, 72 k-points): 8 s (bands at 38 k-points) and 9 s (bands at 42 k-points) on 4 vCPUs (AMD EPYC).", "r²SCAN single point with band energies, 4 runs (14 atoms, 72 k-points): from 9 s (bands at 230 k-points) to 15 s (bands at 320 k-points) on 16 vCPUs, summing to 46 s.", "BoltzTraP2, band interpolation and Boltzmann transport (14 atoms, 7 bands, 409 irreducible k-points): 15 s on 4 vCPUs (AMD EPYC).", "Together these used 14 vCPU-minutes."]}}